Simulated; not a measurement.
{"formula": "Ce3ZnAlS7", "space_group": "P6_3", "property": "band gap", "method": {"name": "HSE06, without phonons or spin–orbit coupling", "program": "dft", "known_error": "We have no test on such magnets, and in our tests on 44 magnetic insulators of 3d metals HSE06 missed the measured gap by 0.7 eV on average."}, "notes": ["The least direct gap is taken within one spin.", "HSE06's band edges were sought on its k-mesh, at points where the ground state's bands lie at or near their edges, and where its own levels pointed to a narrower gap. So a place that symmetry doesn't fix is usually taken from those bands, and is only rough.", "Coordinates of k are in the reciprocal axes of the conventional cell.", "The remaining notes are on the crystal's structure and ground state.", "r²SCAN leaves the 4f electron of trivalent Ce at the Fermi level, which can make an insulator a metal. A partly filled 4f shell has several states in r²SCAN, and a calculation can end in one that is up to 0.1 eV per atom above the lowest.", "r²SCAN can choose the wrong magnetic order, or give one to a crystal that really has none."], "caution": "The crystal's structure or ground state is in some doubt; see the notes after the results.", "values": {"band_gap_eV": 3.13, "gap_type": "indirect", "valence_top_at": "near k = (0, 0, 0.12)", "conduction_bottom_at": "K", "least_direct_gap_eV": 3.34, "least_direct_gap_at": "near k = (0, 0, 0.25)"}, "structure": {"cell": {"a": 10.173, "c": 6.102}, "sites": [["Ce", "6c", 0.1392, 0.3757, 0], ["Zn", "2a", 0, 0, 0.0753], ["Al", "2b", "1/3", "2/3", 0.4187], ["S", "2b", "1/3", "2/3", 0.7839], ["S", "6c", 0.0957, 0.2506, 0.5396], ["S", "6c", 0.1018, 0.5816, 0.2702]], "relaxed_in": "r²SCAN", "starting_structure": "a calculated one from the Materials Project"}, "ground_state": {"method": "r²SCAN", "program": "dft", "energy_above_hull_meV_per_atom": 17, "band_gap_eV": 0.88, "magnetic_order": "ferromagnetic", "kind_of_order_is_decided_in_this_method": false}, "notes_on_the_results": {"notes": ["Both edges belong to the majority spin.", "The remaining notes are on the crystal's structure and ground state.", "The crystal's relaxation moved far from the starting structure.", "The magnetic order is undecided, since the lowest states are too close to rank with confidence."]}, "run_times": {"this_property": ["HSE06 single point with band energies, 2 runs (24 atoms, 16 k-points, spin-polarised): 22 min (bands at 1 k-point) and 22 min (bands at 2 k-points) on 16 vCPUs (AMD EPYC)."]}}